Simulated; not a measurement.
{"formula": "HfGeTe4", "space_group": "Cmc2_1", "property": "dielectric response", "method": {"name": "r²SCAN perturbation theory for the field, and r²SCAN+rVV10 finite displacements for the vibrations, at 0 K", "program": "dft", "known_error": "In our tests against measurements, in r²SCAN, electronic permittivities over 5, in transition metals' compounds, were typically 16% too high (12 crystals), and static ones under 20 in those compounds were 13% off (10, mostly measured at room temperature)."}, "notes": ["In our tests on crystals that have gaps under 1.5 eV and no Pb or Bi, the electronic permittivity was up to 40% off.", "The indices and the reflectance, at normal incidence, hold well below the gap and above the vibrations, and the polarisability is by Clausius and Mossotti's relation. A single permittivity is a mean over directions, and the single index and the reflectance follow from the mean electronic permittivity. The principal indices are listed lowest first, and the birefringence is their spread.", "Tensors have x along a and y in the plane of a and b, and a Born tensor is that of the atom at its site's listed position, with a row for each direction of the field. An element's sites are numbered in the structure's order.", "The listed frequencies are harmonic, at Γ and transverse, with each degenerate set given once. Stability away from Γ wasn't calculated.", "The static permittivity is for a cell that keeps its shape, so it leaves out any part from a piezoelectric strain.", "The values leave out spin–orbit coupling.", "The remaining notes are on the crystal's structure and ground state.", "With spin–orbit coupling a gap in r²SCAN+rVV10 is usually too narrow, so it needn't be nearer the real one than the gap without."], "caution": "Some of these results are doubtful; see the notes after them.", "structure": {"cell": {"a": 3.996, "b": 16.154, "c": 11.028}, "sites": [["Hf", "4a", 0, 0.1531, 0], ["Ge", "4a", 0, 0.2716, 0.1893], ["Te", "4a", 0, 0.1208, 0.7276], ["Te", "4a", 0, 0.2231, 0.4237], ["Te", "4a", 0, 0.3982, 0.6869], ["Te", "4a", 0, 0.4805, 0.4696]], "relaxed_in": "r²SCAN+rVV10", "starting_structure": "a measured one from the Crystallography Open Database"}, "values": {"static_permittivity": 16.5, "electronic_permittivity": 13.3, "ionic_permittivity": 3.2, "refractive_index": 3.65, "principal_refractive_indices": [3.139, 3.794, 3.953], "birefringence": 0.814, "reflectance_below_the_gap": 0.324, "electronic_polarisability_Å3_per_formula_unit": 34.2, "static_permittivity_tensor": [[19.8, 0, 0], [0, 10.9, 0], [0, 0, 18.9]], "electronic_permittivity_tensor": [[14.4, 0, 0], [0, 9.85, 0], [0, 0, 15.6]], "born_charges_e": [{"site": "Hf", "mean": 2.53, "tensor": [[4.16, 0, 0], [0, 0.93, -0.24], [0, -0.31, 2.49]]}, {"site": "Ge", "mean": 2.26, "tensor": [[3.06, 0, 0], [0, 1.43, 0.39], [0, 0.09, 2.29]]}, {"site": "Te1", "mean": -1.26, "tensor": [[-2.11, 0, 0], [0, -0.68, 0.25], [0, 0.38, -0.99]]}, {"site": "Te2", "mean": -2.19, "tensor": [[-2.53, 0, 0], [0, -1.12, -0.42], [0, -0.84, -2.92]]}, {"site": "Te3", "mean": -1.16, "tensor": [[-0.98, 0, 0], [0, -0.71, -0.86], [0, -0.37, -1.8]]}, {"site": "Te4", "mean": -0.17, "tensor": [[-1.61, 0, 0], [0, 0.16, -0.5], [0, -0.64, 0.93]]}], "infrared_active_frequencies_cm-1": [42, 55, 58, 61, 72, 78, 83, 86, 90, 90, 100, 104, 113, 117, 120, 129, 143, 150, 152, 153, 177, 183, 192, 206, 208, 228, 229], "permittivity_that_each_adds": [0.24, 0.1, 0.08, 0.35, 0.08, 0.03, 0.0, 0.0, 0.01, 0.15, 0.05, 0.0, 0.0, 0.0, 0.01, 0.75, 0.38, 0.03, 0.04, 0.03, 0.51, 0.25, 0.02, 0.04, 0.0, 0.05, 0.03], "other_optical_frequencies_cm-1": [41, 49, 75, 90, 129, 177], "highest_polar_longitudinal_frequency_cm-1": 230}, "measured": ["Measured: highest zone-centre phonon 229.3 cm⁻¹ (single crystal, polarized Raman)."], "ground_state": {"method": "r²SCAN+rVV10", "program": "dft", "energy_above_hull_meV_per_atom": 0, "magnetic_order": "none"}, "notes_on_the_results": {"notes": ["Light that passes straight through the layers has indices of 3.794 and 3.953, which differ by 0.159. The least direct gap is only 0.56 eV in r²SCAN+rVV10, whose gaps are usually too narrow, so the electronic permittivity and the figures that grow with it may be too large. In our tests r²SCAN's ε∞ was 7% above measurement in GaAs, but 29% in Cu₂O, whose band edge has d states.", "For a field straight across the layers the static permittivity is 10.9. Of the 3.20 that the ions add to the mean permittivity, 0.75 comes from the vibration at 129 cm⁻¹ (kinetic energy 69% Hf and 30% Te), 0.51 from that at 177 cm⁻¹ (63% Ge and 37% Te) and 0.38 from that at 143 cm⁻¹ (55% Hf and 44% Te). The lowest vibration that adds 0.1 or more is at 42 cm⁻¹ (76% Te, 13% Ge and 11% Hf), and adds 0.24. The polar vibrations' mean frequency, weighted by what each adds and taken over inverse squares, is 87 cm⁻¹.", "The lowest optical vibration's kinetic energy is 70% Te and 29% Hf, and the highest one's 72% Ge and 22% Te.", "The remaining notes are on the crystal's structure and ground state.", "In r²SCAN+rVV10, a gap as narrow as this crystal's is often half the real one, or less."]}, "run_times": {"this_property": ["r²SCAN+rVV10 finite-difference Γ-point phonons with their ground state (12 atoms, 120 k-points): 4.4 min on 16 vCPUs (AMD EPYC).", "r²SCAN DFPT permittivity and Born charges with their ground state (12 atoms, 120 k-points, further k-points of its own for the field's response): 5.6 min on 4 vCPUs (AMD EPYC 9R45).", "Together these used 93 vCPU-minutes."]}}